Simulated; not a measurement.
{"formula": "Ag2SnSiTe4", "space_group": "Fmm2", "property": "lattice thermal conductivity", "of": {"temperature_K": 600}, "method": {"name": "the phonons' Boltzmann equation with three-phonon, four-phonon and isotope scattering, and wave-like tunnelling between branches, on forces from r²SCAN+rVV10", "program": "The DFT code, phono3py 4.13 and FourPhonon 1.3, with our own scripts for the force constants", "known_error": "In our tests near 300 K, some in PBEsol, crystals that were too anharmonic for this method or had imaginary modes came out at 0.3 to 4 times the measured value."}, "notes": ["Sn and Si are ordered here on sites with like surroundings, over which a real sample may mix them at random. The conductivity is the ordered model's. Scattering by disorder is left out, so the disordered alloy's may be several times lower, above all where it mixes unlike masses.", "An element's sites are numbered in the order in which the structure lists them.", "Wavevectors q are in the reciprocal axes of the conventional cell.", "The values leave out spin–orbit coupling.", "The remaining notes are on the crystal's structure and ground state.", "r²SCAN+rVV10 puts Cu's and Ag's filled d levels too high, so such a compound's gap is typically 0.6 to 1.1 eV too narrow, and can close."], "caution": "Some of these results are doubtful; see the notes after them.", "structure": {"cell": {"a": 8.393, "b": 10.128, "c": 11.712}, "sites": [["Ag", "8b", 0.25, 0.25, 0], ["Sn", "4a", 0, 0, 0.2207], ["Si", "4a", 0, 0, 0.7647], ["Te", "8c", 0, 0.2112, 0.6557], ["Te", "8d", 0.2421, 0, 0.8972]], "relaxed_in": "r²SCAN+rVV10", "starting_structure": "a calculated one from the Alexandria database"}, "values": {"conductivity_W_per_m_K": null}, "ground_state": {"method": "r²SCAN+rVV10", "program": "dft", "energy_above_hull_meV_per_atom": 71, "magnetic_order": "none"}, "notes_on_the_results": {"notes": ["The conductivity isn't settled, since in displacements as large as thermal motion's at 600 K the cubic forces are 33.6% of the harmonic ones, and we trust force constants of the lattice at rest only up to 30%. The fitted force constants give no imaginary phonon.", "Its phonons' widths are on average 15.5% of their frequencies, counting none as over 100%, where we trust this perturbation theory only up to 8%. Without four-phonon scattering, whose calculated rates are unsure once they are so high, the mean width would be 10.1%. The solution itself came to 0.33 W/(m K), as a mean over directions. That and the figures below may be far off, and count as no values. In our tests, crystals that were too anharmonic mostly came out at 0.4 to 0.9 times their measured conductivities, but CuI at 4 times. The force constants were fitted to the forces in 178 randomly displaced supercells, with Born charges found by perturbation theory with r²SCAN.", "By direction, the solution came to 0.31 W/(m K) along a, 0.45 along b and 0.23 along c.", "The heat capacity is 1.32 MJ/(m³ K). In displacements as large as classical thermal motion's, the cubic forces are 34% of the harmonic ones. The strongest bonds set that figure, which says little of a loosely held atom. Over all the modes, most of which carry little heat, the phonons' widths are on average 15.5% of their frequencies, and would be 10.1% without four-phonon scattering. Four-phonon collisions make 36% of the scattering of those that carry the heat.", "Half of the heat is carried by phonons below 24 cm⁻¹, and nine tenths below 91, in a spectrum that reaches 373 and whose widest gap runs from 158 to 314. Half is carried by free paths of over 2.2 nm, in modes that hold 1.8% of the heat capacity. Half is carried by phonons that are faster than 1.1 km/s, and half by those that live longer than 2.1 ps. These medians follow whichever modes still carry the heat, so more scattering can raise them.", "By frequency, in steps of 20 cm⁻¹ from zero, the shares of the heat are 41, 27, 15, 5, 4, 3 and 2%, with 4% above 140. By branch, counted from the lowest at each wavevector, the first 6 carry 19, 23, 11, 7, 5 and 9%, and the other 18 together 26%.", "These are the 8 modes with the largest shares of the heat on this mesh of 1,260 wavevectors, each with its number of equivalent wavevectors, its frequency, speed and lifetime, and their joint share: branch 3 at q = (0, 0, 1/5), ×2, 15 cm⁻¹, 2.6 km/s, 14 ps, 3.3%; branch 2 at q = (1/9, 1/7, 0), ×4, 11 cm⁻¹, 1.7 km/s, 19 ps, 2.4%; branch 1 at q = (1/9, 0, 0), ×2, 6 cm⁻¹, 1.3 km/s, 57 ps, 2.3%; branch 2 at q = (0, 1/7, 0), ×2, 7 cm⁻¹, 1.5 km/s, 36 ps, 2.2%; branch 2 at q = (0, 1/7, 1/5), ×4, 10 cm⁻¹, 1.2 km/s, 26 ps, 2.1%; branch 4 at q = (0, 1/7, 0), ×2, 20 cm⁻¹, 3.8 km/s, 5.0 ps, 1.9%; branch 1 at q = (0, 1/7, 0), ×2, 6 cm⁻¹, 1.2 km/s, 44 ps, 1.7%; branch 3 at q = (1/9, 0, 0), ×2, 12 cm⁻¹, 2.6 km/s, 9.7 ps, 1.6%. The modes nearest Γ also stand for the longer waves that the mesh misses, so their shares, and those of the lowest frequencies, depend on the mesh. The four-phonon rates are sampled at random, so the lifetime and share of a mode that is scattered mostly that way can be far off.", "It would be 34% higher without four-phonon scattering, the same with one isotope of each element, and the same by relaxation times, which treat every collision as resisting the flow. Tunnelling between modes gives 49% of it, or 0.16 W/(m K), which is left out of the shares of the heat above. Our own correction for the longest sound waves, which phono3py's mesh samples poorly, gives 6% of the conductivity. In grains of 100 nm, whose walls scatter every phonon, it is 0.31 W/(m K), or 94% as much. That includes 0.16 W/(m K) of tunnelling, which was calculated again with the walls' scattering added to the modes' widths. Of the heat in those grains, tunnelling aside, half is carried below 27 cm⁻¹ and nine tenths below 95, and the lowest three branches carry 49%. With tunnelling, the conductivity within such a grain is 0.30 W/(m K) along a, 0.43 along b and 0.21 along c. Tunnelling isn't calculated again for the mean values without four-phonon scattering and with one isotope of each element, but is held at 0.16 W/(m K).", "By the fitted force constants, the lowest optical mode at Γ is 19 cm⁻¹, moving the atoms mostly along a, with 42% of its kinetic energy on Te (27% on Te2 and 15% on Te1), 33% on Sn and 25% on Ag; and the lowest mode of the waves that double the cell, at the zone-boundary point q = (1, 0, 0), is 20 cm⁻¹, with 49% of its kinetic energy on Te (34% on Te1 and 15% on Te2) and 46% on Ag. Under 40 cm⁻¹ the fit can be off by tens of cm⁻¹, and can hide a weak instability. A mode can be low because its atoms are heavy, so these shares needn't show which atom is held most loosely.", "At 600 K its phonons are strongly damped. Heat then also shifts their frequencies, which is left out, and can change the value by a third or more.", "A separate calculation of its harmonic spectrum, by frozen waves, found no imaginary mode at its own wavevectors."]}, "run_times": {"this_property": ["Drawing of randomly displaced supercells: 2 s on 4 vCPUs (AMD EPYC).", "r²SCAN+rVV10 single point, 182 runs: from 12 s (32 atoms, 16 k-points) to 91 s (40 atoms, 60 k-points) on 16 vCPUs (AMD EPYC), summing to 80 min.", "r²SCAN DFPT permittivity and Born charges with their ground state (8 atoms, 192 k-points, 864-point k-mesh for the density and further k-points of its own for the field's response): 4.8 min on 16 vCPUs (AMD EPYC).", "phono3py and FourPhonon, phonon Boltzmann transport with three-phonon scattering and randomly sampled four-phonon processes, after a fit of force constants to given forces (8 atoms, 1,260 three-phonon q-points): 3.9 min on 16 vCPUs (Intel Xeon).", "Together these used 24 vCPU-hours."]}}